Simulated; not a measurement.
{"film": "amorphous SiO₂ of ordinary density, built by bond switching", "gas": "H₂", "method": "Plane-wave PAW DFT in VASP 6.6.1, at Γ, in fixed periodic cells with one neutral molecule or atom of the gas. The learned potential PET-MAD-S 1.6, with D3, proposed the sites and paths, and chose the optimiser's steps. Any structure here was then relaxed on r²SCAN+rVV10's own forces, with a cutoff of 400 eV and VASP's standard PAW datasets for most non-metals. Those settings also gave the vibrations, and leave multiple bonds such as N₂'s about 1% too long. Energies are single points at those structures, with more accurate datasets and a cutoff of 600 eV, in r²SCAN+rVV10, rev-vdW-DF2, PBE0-D3(BJ) and r²SCAN. The last lacks long-range dispersion, and any of them may prefer another site or path than the first's. Spin is assumed to be absent. Energies have no zero-point or thermal term, unless they say so.", "cells": "The film is modelled by 5 periodic cells, with no surface, which were chosen from 12 for a low energy and a wide gap. Each was built from chosen groups, with no dangling bond, by Wooten, Winer and Weaire's bond switching on our own rough springs, at a chosen 2.2 g/cm³, so its chemistry is assumed, and a deposited film has more defects. The learned potential PET-MAD-S 1.6 then relaxed each, with or without a brief anneal, and kept whichever of 50 or more local disturbances lowered it, and r²SCAN+rVV10 relaxed it to zero stress. This case tried 5 of them, with their atoms relaxed again in VASP.", "check_against_measurements": "This case is in a set that passed. r²SCAN+rVV10's medians, with zero-point energy, were compared with measurements by marks that were set beforehand. For He, Ne, H₂, O₂, Ar and N₂ in plain, melt-quenched amorphous SiO₂ they're 0.07 eV from silica glass's heats of solution on average, and five bind too strongly. That passes the mark of 0.1 eV, but is 64% of their mean size, so it shows little more than that they're small. SiO₂ of ordinary density that was built by bond switching does the same.", "known_errors": "These are in r²SCAN+rVV10, with percentages of the values' mean size. A case's cells scatter by 0.12 eV (33%) on average, as a standard deviation, so a median of five is itself rough. In cells of 22 films, nearly all of light elements, eight k-points, relaxing at the final settings, or single points in a second code (our DFT code) each moved the value by at most 0.006 eV (under 2%) on average, as did eight copies of the cell with one molecule, in the learned potential. A harder search from another seed found a site more than 0.05 eV lower in 1 of 30 cells, by 0.38 eV (57% of that one).", "film_alone": {"atoms_in_a_cell": {"Si": 36, "O": 72}, "density_g_per_cm3": 2.24, "median_gap_at_Γ_eV": {"r²SCAN+rVV10": 6.28, "rev-vdW-DF2": 5.5, "PBE0-D3(BJ)": 8.31, "r²SCAN": 6.41}}, "definitions": "A cell's energy of solution is that of moving one molecule or atom from the vacuum to the lowest site found in that cell, and is negative where it binds. The gas has to stay whole, with no new covalent bond, though it may bind to a metal's ion, and H₂O, NH₃, HF and H₂ to any cation. The potential relaxed it from dozens of starts in each cell, and r²SCAN+rVV10 from the lowest few of those. A real film also has rare sites that cells so small lack, which could hold the first of a gas more tightly. The gas's vibrations are harmonic, with the film held. One whose force constant is negative or under 0.05 eV/Å² is listed as soft, and is raised to that wherever it's used. The film's strain energy is that of its atoms as they stand, with the gas taken away, minus the relaxed film's. Two of the film's atoms count as bonded up to 0.33 Å beyond their covalent radii's sum, but not a metal to a metal, Si or Ge, nor two cations that only share an edge. A bond is listed as broken or made only if their distance also changes by more than 0.5 Å.", "cells_with_a_value": 5, "free_gas_in_r²SCAN+rVV10": {"bonds_Å": [0.742], "wavenumbers_per_cm": [4400]}, "median_energy_of_solution_eV": {"r²SCAN+rVV10": -0.13, "rev-vdW-DF2": -0.12, "PBE0-D3(BJ)": -0.15, "r²SCAN": -0.04}, "methods_with_dispersion_agree": {"on_the_sign": true, "spread_eV": 0.03, "as_a_percent_of_r²SCAN+rVV10's": 23}, "r²SCAN+rVV10's_median_with_the_gas's_zero-point_energy_eV": -0.07, "by_cell": {"cell 1": {"energy_above_the_free_gas_eV": {"r²SCAN+rVV10": -0.13, "rev-vdW-DF2": -0.14, "PBE0-D3(BJ)": -0.15, "r²SCAN": -0.04}, "r²SCAN+rVV10": {"zero-point_energy_above_the_free_gas's_eV": 0.05, "gas's_wavenumbers_per_cm": ["soft", 130, 170, 190, 240, 4360], "gas's_bonds_Å": [0.746], "nearest_contacts_Å": "H···O 2.77, H···O 3.00, H···O 3.08, H···O 3.22, H···O 3.22, H···O 3.23", "gas's_Bader_charge": 0.0, "from_its_centre_to_the_untouched_film's_nearest_atom_Å": 3.06, "film's_largest_move_Å": "O 0.03", "film's_strain_energy_eV": 0.0, "film's_bonds_changed": "none", "gas's_atoms_from_its_centre_Å": "H 0.04 0.34 -0.14; H -0.04 -0.34 0.14", "film's_atoms_within_4_Å_of_that_centre": "O -2.10 -1.87 1.19; O -0.51 2.50 1.87; O 3.12 -0.67 -0.35; O -0.64 -0.99 -3.01; O -1.91 0.45 2.64; O 0.60 0.53 3.21; O -0.48 3.35 -0.54; Si -0.72 1.45 3.05; O 1.88 -1.61 -2.50; Si -2.83 -0.75 2.11; O 2.78 -0.73 2.31; O 0.51 -3.69 -0.25; O -3.17 -0.84 -2.09; Si 3.73 -0.23 1.09; Si 3.13 -1.82 -1.49; O -2.01 -3.22 -0.99; Si 0.57 -2.03 -3.33; Si -0.72 3.81 0.99"}}, "cell 2": {"energy_above_the_free_gas_eV": {"r²SCAN+rVV10": -0.12, "rev-vdW-DF2": -0.09, "PBE0-D3(BJ)": -0.14, "r²SCAN": -0.02}, "r²SCAN+rVV10": {"zero-point_energy_above_the_free_gas's_eV": 0.08, "gas's_wavenumbers_per_cm": [150, 220, 270, 330, 380, 4350], "gas's_bonds_Å": [0.746], "nearest_contacts_Å": "H···O 2.57, H···O 2.61, H···O 2.69, H···O 2.89, H···O 2.89, H···O 2.91", "gas's_Bader_charge": 0.0, "from_its_centre_to_the_untouched_film's_nearest_atom_Å": 2.81, "film's_largest_move_Å": "O 0.04", "film's_strain_energy_eV": 0.0, "film's_bonds_changed": "none", "gas's_atoms_from_its_centre_Å": "H 0.17 0.19 0.28; H -0.17 -0.19 -0.28", "film's_atoms_within_4_Å_of_that_centre": "O -0.77 2.00 1.84; O 0.14 -0.95 -2.76; O -2.54 -0.17 -1.53; O -1.65 -2.30 1.03; O 2.98 -0.21 -0.37; O 2.13 2.19 -0.41; O -0.60 -2.93 -1.19; O -2.96 1.13 0.84; Si -2.13 1.19 2.24; O -1.86 -0.33 2.73; Si 2.88 1.09 -1.32; O 2.41 -1.71 1.74; Si -3.19 1.09 -0.75; Si 0.39 -2.49 -2.37; O 2.13 0.77 -2.68; Si -0.76 -3.43 0.32; Si 3.29 -0.47 1.19; O 2.89 0.78 2.15; O 0.73 -3.60 0.92; Si 1.11 0.00 -3.63; Si -2.53 -1.74 2.25; O 1.97 -2.59 -2.00"}}, "cell 3": {"energy_above_the_free_gas_eV": {"r²SCAN+rVV10": -0.12, "rev-vdW-DF2": -0.11, "PBE0-D3(BJ)": -0.14, "r²SCAN": -0.03}, "r²SCAN+rVV10": {"zero-point_energy_above_the_free_gas's_eV": 0.06, "gas's_wavenumbers_per_cm": ["soft", 130, 240, 270, 330, 4360], "gas's_bonds_Å": [0.746], "nearest_contacts_Å": "H···O 2.53, H···O 2.58, H···O 2.94, H···O 2.97, H···O 3.00, H···O 3.20", "gas's_Bader_charge": 0.01, "from_its_centre_to_the_untouched_film's_nearest_atom_Å": 2.83, "film's_largest_move_Å": "O 0.05", "film's_strain_energy_eV": 0.0, "film's_bonds_changed": "none", "gas's_atoms_from_its_centre_Å": "H 0.23 -0.29 0.07; H -0.23 0.29 -0.07", "film's_atoms_within_4_Å_of_that_centre": "O -2.40 1.48 0.46; O 1.57 -2.39 -0.59; O 2.31 0.29 2.07; O 3.02 -0.28 -0.94; O 0.57 -1.54 2.78; O -1.89 -1.76 1.96; O 1.85 1.75 -2.20; O 2.73 2.08 0.24; Si 2.99 1.31 -1.15; Si -0.96 -1.23 3.15; O -0.40 1.00 -3.35; O -0.44 3.41 0.78; O -1.13 0.37 3.35; Si 3.10 -1.86 -0.76; Si 2.63 1.85 1.83; Si -2.02 3.02 0.83; Si 1.97 -0.84 3.16; O -0.63 -3.83 -0.17; O -3.82 -0.78 0.47; Si 0.82 -3.78 -0.87; O 1.46 2.78 2.47"}}, "cell 4": {"energy_above_the_free_gas_eV": {"r²SCAN+rVV10": -0.14, "rev-vdW-DF2": -0.15, "PBE0-D3(BJ)": -0.17, "r²SCAN": -0.06}, "r²SCAN+rVV10": {"zero-point_energy_above_the_free_gas's_eV": 0.05, "gas's_wavenumbers_per_cm": ["soft", "soft", 170, 190, 220, 4350], "gas's_bonds_Å": [0.746], "nearest_contacts_Å": "H···O 2.74, H···O 3.04, H···O 3.07, H···O 3.09, H···O 3.22, H···O 3.26", "gas's_Bader_charge": 0.01, "from_its_centre_to_the_untouched_film's_nearest_atom_Å": 3.09, "film's_largest_move_Å": "O 0.04", "film's_strain_energy_eV": 0.0, "film's_bonds_changed": "none", "gas's_atoms_from_its_centre_Å": "H -0.21 -0.13 -0.28; H 0.21 0.13 0.28", "film's_atoms_within_4_Å_of_that_centre": "O -2.27 -0.80 -1.95; O 3.04 0.24 -0.81; O -1.34 2.64 1.11; O -2.76 1.53 -0.82; O 0.41 -3.28 0.29; O -1.95 -2.50 1.21; O -2.60 -0.14 2.27; O 1.76 2.37 -1.81; O 2.99 -1.03 1.40; Si -1.94 2.84 -0.39; O -0.69 3.14 -1.34; Si -1.99 -1.63 2.58; Si 3.45 -1.17 -0.14; O 2.65 -2.41 -0.78; O -0.52 -1.69 3.23; Si -1.18 -3.51 0.20; Si -3.42 0.28 -1.60; Si 3.11 1.48 -1.83; O -1.73 -3.28 -1.30; Si -1.99 -2.30 -2.54; Si 0.48 3.14 -2.42"}}, "cell 5": {"energy_above_the_free_gas_eV": {"r²SCAN+rVV10": -0.13, "rev-vdW-DF2": -0.12, "PBE0-D3(BJ)": -0.15, "r²SCAN": -0.04}, "r²SCAN+rVV10": {"zero-point_energy_above_the_free_gas's_eV": 0.06, "gas's_wavenumbers_per_cm": [130, 170, 210, 230, 240, 4350], "gas's_bonds_Å": [0.747], "nearest_contacts_Å": "H···O 2.64, H···O 2.89, H···O 2.89, H···O 3.07, H···O 3.12, H···O 3.13", "gas's_Bader_charge": 0.0, "from_its_centre_to_the_untouched_film's_nearest_atom_Å": 2.99, "film's_largest_move_Å": "O 0.03", "film's_strain_energy_eV": 0.0, "film's_bonds_changed": "none", "gas's_atoms_from_its_centre_Å": "H -0.17 -0.10 -0.32; H 0.17 0.10 0.32", "film's_atoms_within_4_Å_of_that_centre": "O 1.73 0.67 2.36; O -2.92 0.53 -0.93; O 0.84 -2.02 -2.22; O 1.20 2.50 -1.53; O -1.37 2.66 -1.18; O -1.43 -2.81 -1.02; O 1.42 0.42 -3.03; O -0.61 1.74 2.85; Si -2.67 2.05 -0.47; O -2.53 2.11 1.14; Si 2.28 1.50 -2.19; O 3.29 0.80 -1.13; Si -0.16 -3.26 -1.92; Si 0.79 1.32 3.51; Si -0.14 3.31 -1.96; Si 1.53 -1.15 -3.41; Si -1.66 2.82 2.29"}}}, "run_times": ["r²SCAN+rVV10 relaxation and vibrations of the free gas, in VASP (2 atoms): 198 s on 16 vCPUs (AMD EPYC).", "single points in r²SCAN+rVV10, then rev-vdW-DF2, then r²SCAN, then PBE0-D3(BJ), in VASP, 16 runs (2 to 110 atoms): 162 to 1,744 s each on 16 vCPUs (AMD EPYC, Intel Xeon).", "r²SCAN+rVV10 relaxation of the film alone, in VASP, 5 runs (108 atoms): 242 to 429 s each on 16 vCPUs (AMD EPYC, Intel Xeon).", "the search for sites and paths with the learned potential PET-MAD-S 1.6, 5 runs (110 atoms): 1,346 to 4,553 s each on 16 vCPUs (AMD EPYC).", "r²SCAN+rVV10 relaxation of the gas at a site, in VASP, 20 runs (110 atoms): 153 to 566 s each on 16 vCPUs (AMD EPYC, Intel Xeon).", "r²SCAN+rVV10 search for the saddle at a top, in VASP, 16 runs (110 atoms): 262 to 1,558 s each on 16 vCPUs (AMD EPYC, Intel Xeon).", "r²SCAN+rVV10 relaxations from both sides of the highest top, in VASP, 5 runs (110 atoms): 707 to 1,369 s each on 16 vCPUs (AMD EPYC, Intel Xeon).", "single points in r²SCAN+rVV10, in VASP, 10 runs (108 atoms): 208 to 355 s each on 16 vCPUs (AMD EPYC, Intel Xeon).", "r²SCAN+rVV10 vibrations of the gas in the held film, in VASP, 10 runs (110 atoms): 492 to 1,408 s each on 16 vCPUs (AMD EPYC, Intel Xeon)."]}